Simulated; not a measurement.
{"formula": "BiGaRh2S6", "space_group": "P2_1/m", "property": "band gap under pressure", "method": {"name": "r²SCAN, from cells of slightly less and more volume with the shape and atoms relaxed, at 0 K", "program": "dft", "known_error": "In our tests of r²SCAN on nine mostly stiff crystals without moments, the gap's dE/d ln V was on average 1.0 eV from the measured one and its dE/dP 7 meV per GPa, though a soft crystal's error per GPa can be many times that."}, "notes": ["The slopes leave out spin–orbit coupling, which can change them."], "caution": "Some of these results are doubtful; see the notes after them.", "values": {"gap_slope_with_pressure_meV_per_GPa": 0.6, "gap_slope_with_log_volume_eV": -0.03, "least_direct_gap_slope_with_log_volume_eV": -1.95, "hydrostatic_bulk_modulus_GPa": 56.1}, "structure": {"cell": {"a": 10.569, "b": 3.668, "c": 11.506, "beta": 116.11}, "sites": [["Bi", "2e", 0.097, 0.25, 0.3704], ["Ga", "2e", 0.6622, 0.25, 0.9172], ["Rh", "2e", 0.2508, 0.25, 0.7552], ["Rh", "2e", 0.4568, 0.25, 0.3543], ["S", "2e", 0.0492, 0.25, 0.7996], ["S", "2e", 0.2504, 0.25, 0.1447], ["S", "2e", 0.457, 0.25, 0.7223], ["S", "2e", 0.6343, 0.25, 0.5693], ["S", "2e", 0.6398, 0.25, 0.1034], ["S", "2e", 0.8554, 0.25, 0.3921]], "relaxed_in": "r²SCAN", "starting_structure": "a calculated one from the Open Quantum Materials Database"}, "ground_state": {"method": "r²SCAN", "program": "dft", "energy_above_hull_meV_per_atom": 3, "band_gap_eV": 0.86, "band_gap_with_spin_orbit_eV": 0.82, "magnetic_order": "none"}, "notes_on_the_results": {"notes": ["With 2% less and more volume (steps of 0.02 in ln V), and the shape and atoms relaxed, the pressure changes by +1.19 and −1.06 GPa, which is a bulk modulus of 56.1 GPa. Each 1% of volume changes a by 0.50%, b by 0.14% and c by 0.29%, and the angles too.", "The r²SCAN gap changes by −1 meV when squeezed and by −2 meV when stretched, so dE/d ln V is −0.03 eV and dE/dP is 0.6 meV per GPa. The two sides differ, so that slope is rough.", "The least direct gap changes by +37 meV when squeezed and by −41 meV when stretched, so its dE/d ln V is −1.95 eV and its dE/dP is 34.8 meV per GPa.", "A slope of under 1 eV in the volume is within the method's error, so even its sign is unsure.", "The remaining notes are on the crystal's structure and ground state.", "Spin–orbit coupling narrows the gap in r²SCAN little, if at all. In our tests on such compounds of Pb, Bi or Po, that gap was typically 20 to 30% narrower than HSE06's, which may itself be too wide."]}, "run_times": {"this_property": ["r²SCAN relaxation in a fixed cell, 7 runs (20 atoms, 100 k-points): from 14 s (3 steps) to 40 s (6 steps) on 16 vCPUs (AMD EPYC), summing to 3.1 min.", "r²SCAN single point with band energies, 3 runs (20 atoms, 70 k-points, bands at 35 k-points): 12 to 14 s each on 16 vCPUs (AMD EPYC), summing to 38 s.", "Together these used 61 vCPU-minutes."]}}